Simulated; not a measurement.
{"formula": "Mg2Nb2MoO8", "space_group": "C2/c", "property": "orbital make-up of the electronic states", "method": {"name": "r²SCAN+U (U = 2.7 eV on Mo), with Löwdin's projections of the states", "program": "our DFT code", "known_error": "In our tests on eleven compounds of Cr to Ni, VASP's U, which acts on other orbitals than our DFT code's, gave the d states 1 to 9 points more of the valence edge, in one made the lowest empty state another band's, and moved the d states' centre up by up to 0.4 eV and the anion's p down by up to 0.6 in the five where those were compared, while another choice of orbitals often changes a share by 10 to 60% of itself."}, "notes": ["Our DFT code projects the states on free atoms' orbitals, made orthogonal by Löwdin's method, and our own script averages over energy, so counts and shares are approximate.", "A shell's centre is the mean energy of the middle 80% of its filled states, over all its element's atoms, and its marks are the means around their 10% and 90% points. Its count includes its share of the bonds, so a formally empty shell has one too.", "What a shell has below the lowest energy that is counted, as in the 2s bands of N, O and F, is left out, so its count can be short.", "Energies are from the valence-band top, and states are counted down to −12 eV. A shell may have gaps between its marks, so its centre is a mean and needn't be a level. Weight in a distant band can pull a mark far out, and the centre too.", "The U lowers the filled states of the shell that it acts on and raises the empty ones, so these figures depend on its size.", "The shares of the highest filled and the lowest empty state are means over any states that are degenerate with them. Those within 0.3 eV can differ, since a flatter band nearby can outweigh that state.", "The rest of the states lies in shells that aren't named, such as most elements' outer s, or in no orbital, as between the atoms. Most metals' empty p shells aren't projected on, so their neighbours' counts and shares take in part of that weight.", "The remaining notes are on the crystal's structure and ground state.", "In r²SCAN+U, our DFT code puts Mo₂O₃, of which our lists have no measured sample, 0.2 eV per Mo below a mixture of Mo and MoO₂, with the metal at its fitted energy. VASP, whose U acts on other orbitals, puts it 0.1 eV above. So the energy of a reaction in which trivalent Mo changes its valence is unsure by a few tenths of an eV per Mo, which can bear on the energy above the hull.", "The gap in r²SCAN+U may be too narrow, but a U on Mo or W can also open a gap in a crystal that is really a metal.", "r²SCAN+U can choose the wrong magnetic order, or give one to a crystal that really has none."], "caution": "The crystal's structure or ground state is in some doubt; see the notes after the results.", "structure": {"cell": {"a": 19.217, "b": 5.931, "c": 5.207, "beta": 91.16}, "sites": [["Mg", "8f", 0.2271, 0.1389, 0.2413], ["Nb", "8f", 0.1194, 0.3559, 0.7468], ["Mo", "4e", 0, 0.1373, 0.25], ["O", "8f", 0.0601, 0.1298, 0.5972], ["O", "8f", 0.0693, 0.3748, 0.0856], ["O", "8f", 0.187, 0.3975, 0.4412], ["O", "8f", 0.1922, 0.1497, 0.8779]], "relaxed_in": "r²SCAN+U (U = 2.7 eV on Mo)", "starting_structure": "a calculated one from the Alexandria database"}, "values": {"filled_shells": {"Nb 4d": {"electrons_per_atom": 2.7, "centre_eV": -6.07, "lower_mark_eV": -7.8, "upper_mark_eV": -1.0}, "Mo 4d": {"electrons_per_atom": 4.0, "centre_eV": -4.36, "lower_mark_eV": -7.7, "upper_mark_eV": -1.9}, "O 2p": {"electrons_per_atom": 5.0, "centre_eV": -5.42, "lower_mark_eV": -7.5, "upper_mark_eV": -3.8}}, "shares_within_0.3_eV_of_the_valence_band_top_percent": {"Nb 4d": 66, "O 2p": 23, "Mo 4d": 6, "the rest": 5}, "shares_within_0.3_eV_of_the_conduction_band_bottom_percent": {"Nb 4d": 70, "O 2p": 16, "Mo 4d": 8, "the rest": 5}, "shares_of_the_highest_filled_state_percent": {"Nb 4d": 67, "O 2p": 24, "Mo 4d": 5, "the rest": 4}, "shares_of_the_lowest_empty_state_percent": {"Nb 4d": 76, "Mo 4d": 14, "O 2p": 7, "the rest": 3}, "other_spins_edge_below_the_valence_band_top_eV": 1.81, "other_spins_edge_above_the_conduction_band_bottom_eV": 0.12, "top_and_bottom_have_opposite_spins": true}, "ground_state": {"method": "r²SCAN+U", "program": "our DFT code", "energy_above_hull_meV_per_atom": 86, "magnetic_order": "ferrimagnetic"}, "notes_on_the_results": {"notes": ["The remaining notes are on the crystal's structure and ground state.", "The lowest calculated mixture of competing phases rests on the fitted energy of Mo, with which that metal's compounds are usually off by 0.1 eV for each of its atoms, and seldom by over 0.3. Alloys and other metal-rich compounds of Mo are left out in r²SCAN+U, and one of them might lower the mixture.", "In its magnetic order, a distortion shifts atoms by up to 0.09 Å, which is averaged out in the structure that is given.", "A U works against bonds between atoms of Mo or W, and favours moments in their place. In this crystal, atoms of Mo or W have moments, and their polyhedra share edges or faces. Not all such neighbours really bond. But if these do, their moments, their couplings and the gap may be false, and a form with shorter bonds may be more stable. An oxide may also seem much more stable than it is: of 36 with such moments, the U lowered the energy above the hull in 28, and by over 100 meV per atom in 11."]}, "run_times": {"this_property": ["Our DFT code, r²SCAN+U single point with density of states (26 atoms, 150 k-points, 1,100-point k-mesh for the density of states, spin-polarised): 8.3 min on 16 vCPUs (AMD EPYC)."]}}